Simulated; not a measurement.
{"formula": "Sr3Pd3Zn2", "space_group": "Cmcm", "property": "electric field gradients and quadrupole couplings", "method": {"name": "r²SCAN", "program": "our DFT code", "known_error": "In our tests on 74 crystals, 83 quadrupole couplings of various elements lay typically 10% from the measured ones, and within 25% four times in five, though small ones can be far off."}, "notes": ["The gradients are for atoms at rest. Vzz is the tensor's principal value of largest size. A coupling is the size of eQVzz/h, for the isotope's tabulated quadrupole moment Q (Stone, IAEA, INDC(NDS)-0833, 2021). A site's number counts its element's sites in the structure's order."], "caution": "Some of these results are doubtful; see the notes after them.", "structure": {"cell": {"a": 4.463, "b": 11.316, "c": 15.014}, "sites": [["Sr", "4c", 0, 0.131, 0.25], ["Sr", "8f", 0, 0.4149, 0.1076], ["Pd", "4c", 0, 0.8188, 0.25], ["Pd", "8f", 0, 0.118, 0.0379], ["Zn", "8f", 0, 0.2866, 0.5895]], "relaxed_in": "r²SCAN", "starting_structure": "a calculated one from the Alexandria database"}, "values": {"sites": {"Sr1": {"Vzz_1e21_V_per_m2": -3.72, "asymmetry": 0.05, "isotope": "87Sr", "quadrupole_coupling_size_MHz": 27.4, "highest_NQR_line_MHz": 4.57}, "Sr2": {"Vzz_1e21_V_per_m2": 3.4, "asymmetry": 0.78, "isotope": "87Sr", "quadrupole_coupling_size_MHz": 25.1, "highest_NQR_line_MHz": 3.96}, "Pd1": {"Vzz_1e21_V_per_m2": 6.65, "asymmetry": 0.67, "isotope": "105Pd", "quadrupole_coupling_size_MHz": 106, "highest_NQR_line_MHz": 29.6}, "Pd2": {"Vzz_1e21_V_per_m2": -6.03, "asymmetry": 0.84, "isotope": "105Pd", "quadrupole_coupling_size_MHz": 96.2, "highest_NQR_line_MHz": 26.1}, "Zn": {"Vzz_1e21_V_per_m2": 2.65, "asymmetry": 0.28, "Vzz_axis": "at 73° to its shortest bond (to Pd)", "isotope": "67Zn", "quadrupole_coupling_size_MHz": 7.81, "highest_NQR_line_MHz": 2.31}}}, "ground_state": {"method": "r²SCAN", "program": "our DFT code", "energy_above_hull_meV_per_atom": 20, "magnetic_order": "none"}, "notes_on_the_results": {"notes": ["The gradient at Pd1 and Pd2 is what is left of large parts that cancel. In our repeats of gradients over 0.3 × 10²¹ V/m² that passed our other checks, our DFT code's and VASP's sizes differed by over a quarter at 3 of 36 sites of Pd and 12 of 55 of Pt.", "At Sr1, Sr2, Pd1 and Pd2, a coarser mesh of k-points may change the gradient by up to a quarter, or by 0.04 × 10²¹ V/m² where it is small.", "Where the asymmetry is near 1, Vzz's sign and axis say little."]}, "run_times": {"this_property": ["Our DFT code, r²SCAN single point with electric field gradients, 2 runs (16 atoms): 19 s (288 k-points) and 32 s (480 k-points) on 16 vCPUs (AMD EPYC)."]}}